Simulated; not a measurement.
{"formula": "Sr6AlMo3O14", "space_group": "C2", "property": "band gap", "method": {"name": "HSE06, without phonons or spin–orbit coupling", "program": "dft", "known_error": "In our one test on a magnet of a 4d or 5d metal HSE06's gap was about 2 eV wider than the measured one, and in 44 magnetic insulators of 3d metals it missed by 0.7 eV on average."}, "notes": ["Those differ slightly, which adds to the error of any difference between the runs, and can by itself fail a check.", "An atomic sphere holds only a third to three quarters of a 4d or 5d ion's spin.", "The remaining notes are on the crystal's structure and ground state.", "The gap in r²SCAN+U may be too narrow, but a U on Mo or W can also open a gap in a crystal that is really a metal.", "r²SCAN+U can choose the wrong magnetic order, or give one to a crystal that really has none.", "With a U, an order of the d orbitals can distort a crystal far more than it really does."], "caution": "Some of these results are doubtful; see the notes after them.", "structure": {"cell": {"a": 5.559, "b": 20.547, "c": 5.56, "beta": 90.8}, "sites": [["Sr", "2a", 0, 0, 0], ["Sr", "2a", 0, 0.176, 0], ["Sr", "2a", 0, 0.3741, 0], ["Sr", "2b", 0, 0.5006, 0.5], ["Sr", "2b", 0, 0.6764, 0.5], ["Sr", "2b", 0, 0.8695, 0.5], ["Al", "2a", 0, 0.5836, 0], ["Mo", "2a", 0, 0.7769, 0], ["Mo", "2b", 0, 0.0853, 0.5], ["Mo", "2b", 0, 0.2803, 0.5], ["O", "2a", 0, 0.4913, 0], ["O", "2a", 0, 0.6787, 0], ["O", "2a", 0, 0.8782, 0], ["O", "2b", 0, 0.1782, 0.5], ["O", "2b", 0, 0.3815, 0.5], ["O", "2b", 0, 0.9912, 0.5], ["O", "4c", 0.2082, 0.7772, 0.7164], ["O", "4c", 0.2235, 0.2784, 0.795], ["O", "4c", 0.2431, 0.5865, 0.2461], ["O", "4c", 0.2489, 0.586, 0.7561]], "relaxed_in": "r²SCAN+U (U = 2.7 eV on Mo)", "starting_structure": "a guess, made by putting other elements into another crystal's structure, and relaxing or resizing it with learned potentials"}, "values": {"band_gap_eV": 1.27, "gap_type": null, "least_direct_gap_eV": null, "sizes_of_the_largest_moments_within_atomic_spheres_μB": {"Mo": 1.32}}, "ground_state": {"method": "r²SCAN+U", "program": "dft", "energy_above_hull_meV_per_atom": 4, "band_gap_eV": 1.17, "magnetic_order": "antiferromagnetic"}, "notes_on_the_results": {"notes": ["Whether the gap is direct is left open, since the calculated cell, of 48 atoms, is nearly 4 copies of a smaller one, whose bands it folds together.", "HSE06 can hold up moments and open a false gap in a compound of a 4d or 5d metal that is really a metal, as many ruthenates and molybdates are.", "The remaining notes are on the crystal's structure and ground state.", "The crystal's relaxation began in space group Amm2 with 24 atoms in the primitive cell, and didn't keep that symmetry."]}, "run_times": {"this_property": ["HSE06 single point with band energies (48 atoms, 18 k-points, bands at 7 k-points, spin-polarised): 4.2 min on 32 vCPUs (AMD EPYC).", "PBEsol+U single point, 2 runs (48 atoms, 6 k-points, spin-polarised): 31 to 36 s each on 4 vCPUs (AMD EPYC).", "PBEsol+U search for the lowest filling of the orbitals (48 atoms, 6 k-points, spin-polarised, light settings): 4.5 min on 4 vCPUs (AMD EPYC).", "HSE06 single point with band energies (48 atoms, 18 k-points, bands at 7 k-points, spin-polarised): 20 min on 32 vCPUs (AMD EPYC).", "Together these used 13 vCPU-hours."]}}